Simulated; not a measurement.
{"subject": "AlP with Si on 1.56% of the P sites (3.8×10²⁰ cm⁻³)", "series": ["Dopants on 1.56% of the P sites of AlP (3.8×10²⁰ cm⁻³)", "Si on P in AlP"], "host": {"name": "AlP", "space_group": "F-43m", "conventional_vectors_ang": {"a": [5.478, 0.0, 0.0], "b": [0.0, 5.478, 0.0], "c": [0.0, 0.0, 5.478]}, "about": "Its lattice was relaxed beforehand in our DFT code, with r²SCAN.", "conduction_edge_at": "X", "valence_edge_at": "Γ"}, "cell": {"about": "One neutral dopant in a periodic cell with the undoped lattice, so the dopants form an ordered array, all of them substitutional, with no pairs, clusters or compensating defects. It doesn't show whether so much can be dissolved, or how much of it would be active in a real sample. In particular, one neutral dopant can't form a negative DX centre by taking another's electron.", "formula": "Al64P63Si", "nearest_dopants_apart_ang": 15.5, "vectors_ang": [[0.0, 10.957, 10.957], [10.957, 0.0, 10.957], [10.957, 10.957, 0.0]]}, "structure": {"method": "r²SCAN in VASP 6.6.1 (our patched build), on a k-mesh of 3×3×3, through Γ, with our own optimiser. PBEsol first relaxed 6 starts with no symmetry in a cell of 64 atoms: the dopant on its site, with its neighbours moved out or in, with a bond broken in either of two ways, and shaken. r²SCAN then relaxed the lowest few there, each with the symmetry that it nearly had, and the best once more with no symmetry and a bond stretched. The lowest, and up to three others that might be lower at this concentration, were then relaxed in this cell. A form with less symmetry is taken only if it's lower by about 0.03 eV. In r²SCAN, a dopant whose valence differs from the replaced atom's began with a moment, and unless one is given lost it, or was lower without it. A hybrid's own relaxation, which wasn't run, might trap a carrier that this leaves free.", "site": "P site, beside 4 Al", "point_group": "-43m", "keeps_the_site's_symmetry": true, "dopant's_move_ang": 0.0, "bonds_ang": ["Al 2.425", "Al 2.425", "Al 2.425", "Al 2.425"], "moment_bohr_magnetons": 0.97, "the_replaced_atom's_bonds_ang": ["Al 2.372", "Al 2.372", "Al 2.372", "Al 2.372"], "atoms_near_the_dopant_ang": ["Si 0.000 0.000 0.000", "Al -1.400 1.400 1.400", "Al 1.400 -1.400 1.400", "Al -1.400 -1.400 -1.400", "Al 1.400 1.400 -1.400", "P 2.755 2.755 0.002", "P -2.755 -2.755 0.002", "P 2.755 0.002 2.755", "P -0.002 -2.755 2.755", "P -2.755 0.002 -2.755", "P -0.002 2.755 -2.755", "P 0.002 2.755 2.755", "P -2.755 -0.002 2.755", "P -2.755 2.755 -0.002", "P 0.002 -2.755 -2.755", "P 2.755 -0.002 -2.755", "P 2.755 -2.755 -0.002"], "other_forms": [{"energy_over_it_eV": -0.02, "site": "P site, beside 4 Al", "point_group": "3m", "keeps_the_site's_symmetry": false, "dopant's_move_ang": 0.09, "bonds_ang": ["Al 2.407", "Al 2.407", "Al 2.407", "Al 2.551"], "moment_bohr_magnetons": 1.0}], "notes": ["Another site or form lies close, and the other methods might prefer it."]}, "lattice_strain": {"method": "r²SCAN in VASP 6.6.1 (our patched build): the doped cell's stress, less the undoped cell's and corrected for the plane waves' cutoff and the forces left on its atoms, over the host's stiffness. This is the strain that would free the cell, to first order, averaged over the dopant's orientations. It includes the free carriers' own effect. The bands below are at the undoped lattice, and the gap's further change is the undoped host's under this strain, in r²SCAN.", "known_error": "Against measured lattices, for 17 dopants in Si, Ge, diamond, GaAs, GaSb and two oxides, the median error in the strain over the dopants' density was 0.25 Å³, or 9%, with every sign right, which passed our check. In those oxides, Nb's in SrTiO₃ was 1% too large, and Sn's in In₂O₃ 37% too small. It has no layered host.", "mean_linear_strain_percent": 0.077, "linear_strain_over_the_dopants'_density_ang3": 2.02, "gap's_further_change_eV": 0.004}, "bands": {"method": "Each method is a self-consistent run in VASP 6.6.1 (our patched build) on the structure above, with a Gaussian smearing of 0.08 eV and no spin–orbit coupling. Our own script unfolds its orbitals by projecting them on the host's Bloch states. A doped cell's band edge is where most of the weight of the host's edge state has gone, so the dopant's own states may lie in the gap beyond it. Where the dopant splits degenerate states, an edge or valley is the mean of those that fold onto one k-point of the cell. Changes are from the same cell with no dopant, and an edge's own shift is against the mean potential at the cores of the host's atoms beyond the dopant's neighbours. A share on an atom is that of the weight within all the atoms' spheres. Carriers count as free where over half of their orbital (or 35%, if that gives a whole number of them) lies on the host's few states nearest the edge, or nearly all on its nearest dozen, and the edge itself holds some. Two filled orbitals that share one such state evenly count as one. The plane waves reach 330 eV, with the PAW files Al_GW, P_GW and Si_GW. Levels are from the doped cell's valence edge, and their ranges are over the k-points that were run. The dopant's own are the states with over a quarter of their weight on it, within the energies that were looked at. For these levels, an edge that isn't well defined is taken as the undoped cell's, aligned by the potential at the cores, or, in a cell with no free carriers or partly filled band, as its lowest empty level, if that is higher.", "known_error": "Which of a dopant's carriers are bound, and its own levels, weren't checked against measurements, and one dopant in a cell can't be a mixture of charge states. Mo on 6.25% of In₂O₃'s In sites has no free electrons here in HSE06, though measured Mo-doped films have 2 to 5×10²⁰ cm⁻³. In our tests on F in ZnO and Al in Si, a cutoff of 620 eV with finer grids moved the meta-GGAs' change of gap, Fermi level and mass by at most 1%. For Al in 54 atoms of Si, a finer k-mesh moved HSE06's by 3%, 1% and under 1%. The array's shape matters. For 147 dopants in two shapes of cell, scaled to one concentration, r²SCAN's change of gap differed by a median of 0.012 eV (28% of it), and for one in ten by over 0.04 eV, or more than its own size.", "r²SCAN, a meta-GGA": {"k_mesh": "5×5×5, through Γ", "spin": "It was started with a moment, and the array's moments are all parallel. An edge's level is the two spins' mean.", "outcome": "The dopant mixes so strongly with the host's valence band that its holes are neither clearly free nor clearly bound, so they are given no number, Fermi level or mass.", "moment_bohr_magnetons": {"cell": 0.97, "in_the_dopant's_sphere": 0.12, "in_its_neighbours'": 0.06}, "undoped_gap_eV": 1.933, "conduction_edge": {"shift_eV": 0.015, "weight_kept_percent": 100, "on_the_dopant_percent": 0.5, "minority_spin_over_majority_eV": 0.004}, "valence_edge": {"note": "It isn't well defined, since the dopant spreads its weight over levels that lie well apart.", "split_in_the_majority_spin_between": [{"shift_eV": -0.145, "weight_percent": 43}, {"shift_eV": 0.177, "weight_percent": 56}]}, "impurity_bands_in_the_gap": [{"spin": "majority", "mean_eV": 0.08, "range_eV": [-0.05, 0.18], "filled_percent": 99, "on_the_dopant_percent": 16, "on_its_neighbours_percent": 12, "can_hold_electrons": 2}, {"spin": "minority", "mean_eV": 0.25, "range_eV": [0.14, 0.34], "filled_percent": 52, "on_the_dopant_percent": 21, "on_its_neighbours_percent": 15, "can_hold_electrons": 2}], "energies_looked_at_eV": [-0.9, 4.2]}, "TASK, a meta-GGA made for band gaps": {"k_mesh": "5×5×5, through Γ", "spin": "It was started with a moment, and the array's moments are all parallel. An edge's level is the two spins' mean.", "outcome": "The dopant mixes so strongly with the host's valence band that its holes are neither clearly free nor clearly bound, so they are given no number, Fermi level or mass.", "moment_bohr_magnetons": {"cell": 1.0, "in_the_dopant's_sphere": 0.15, "in_its_neighbours'": 0.07}, "undoped_gap_eV": 2.491, "conduction_edge": {"shift_eV": 0.013, "weight_kept_percent": 100, "on_the_dopant_percent": 0.5, "minority_spin_over_majority_eV": 0.003}, "valence_edge": {"note": "It isn't well defined, since the dopant spreads its weight over levels that lie well apart.", "split_in_the_majority_spin_between": [{"shift_eV": -0.151, "weight_percent": 44}, {"shift_eV": 0.191, "weight_percent": 55}]}, "impurity_bands_in_the_gap": [{"spin": "majority", "mean_eV": 0.1, "range_eV": [-0.03, 0.19], "filled_percent": 100, "on_the_dopant_percent": 17, "on_its_neighbours_percent": 11, "can_hold_electrons": 2}, {"spin": "minority", "mean_eV": 0.25, "range_eV": [0.03, 0.4], "filled_percent": 67, "on_the_dopant_percent": 24, "on_its_neighbours_percent": 17, "can_hold_electrons": 3}], "energies_looked_at_eV": [-0.9, 4.9]}, "LAK, a meta-GGA made for gaps and bonding": {"k_mesh": "5×5×5, through Γ", "spin": "It was started with a moment, and the array's moments are all parallel. An edge's level is the two spins' mean.", "outcome": "The dopant mixes so strongly with the host's valence band that its holes are neither clearly free nor clearly bound, so they are given no number, Fermi level or mass.", "moment_bohr_magnetons": {"cell": 0.99, "in_the_dopant's_sphere": 0.14, "in_its_neighbours'": 0.07}, "undoped_gap_eV": 2.399, "conduction_edge": {"shift_eV": 0.015, "weight_kept_percent": 100, "on_the_dopant_percent": 0.5, "minority_spin_over_majority_eV": 0.003}, "valence_edge": {"note": "It isn't well defined, since the dopant spreads its weight over levels that lie well apart.", "split_in_the_majority_spin_between": [{"shift_eV": -0.143, "weight_percent": 44}, {"shift_eV": 0.182, "weight_percent": 54}]}, "impurity_bands_in_the_gap": [{"spin": "majority", "mean_eV": 0.09, "range_eV": [-0.03, 0.18], "filled_percent": 100, "on_the_dopant_percent": 17, "on_its_neighbours_percent": 12, "can_hold_electrons": 2}, {"spin": "minority", "mean_eV": 0.23, "range_eV": [0.01, 0.37], "filled_percent": 67, "on_the_dopant_percent": 24, "on_its_neighbours_percent": 18, "can_hold_electrons": 3}], "energies_looked_at_eV": [-0.9, 4.6]}, "no_result": {"HSE06": "It wasn't run in this cell."}}, "run_times": ["PBEsol relaxation of a doped cell in VASP, 6 runs (64 atoms): 110 to 340 s each on 8 vCPUs (AMD EPYC, Intel Xeon).", "r²SCAN relaxation of a doped cell in VASP, 2 runs (64 atoms): 269 to 345 s each on 16 vCPUs (AMD EPYC, Intel Xeon).", "r²SCAN relaxation of a doped cell in VASP, 4 runs (64 to 128 atoms): 725 to 3,487 s each on 32 vCPUs (AMD EPYC).", "r²SCAN stress of the doped cell in VASP (128 atoms): 4,309 s on 32 vCPUs (AMD EPYC).", "r²SCAN stress of the undoped cell in VASP (128 atoms): 2,058 s on 32 vCPUs (AMD EPYC).", "r²SCAN bands of the doped cell in VASP (128 atoms): 3,289 s on 32 vCPUs (AMD EPYC).", "r²SCAN bands of the undoped cell in VASP (128 atoms): 2,678 s on 32 vCPUs (AMD EPYC).", "TASK bands of the doped cell in VASP (128 atoms): 2,533 s on 32 vCPUs (AMD EPYC).", "TASK bands of the undoped cell in VASP (128 atoms): 1,679 s on 32 vCPUs (AMD EPYC).", "LAK bands of the doped cell in VASP (128 atoms): 2,572 s on 32 vCPUs (AMD EPYC).", "LAK bands of the undoped cell in VASP (128 atoms): 1,722 s on 32 vCPUs (Intel Xeon)."]}